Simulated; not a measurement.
{"formula": "MgFeInO4", "space_group": "Imma", "property": "lattice thermal conductivity", "of": {"temperature_K": 300}, "method": {"name": "the phonons' Boltzmann equation with three-phonon, four-phonon and isotope scattering but none by spins, and wave-like tunnelling between branches, on forces from r²SCAN+U", "program": "The DFT code, phono3py 4.13 and FourPhonon 1.3, with our own scripts for the force constants", "known_error": "In our test of r²SCAN near 300 K on 44 crystals that are bonded in three dimensions, it lay typically 13% above single crystals' measured values and 50% above polycrystals', and one in ten was off by a factor of 2. None of those was a metal or a magnet, or held hydrogen."}, "notes": ["The conductivity is a mean over directions, for the perfect lattice as it is at 0 K, whether or not that survives to this temperature.", "The force constants were fitted to the forces in 50 randomly displaced supercells, with Born charges found by perturbation theory with PBEsol+U, on the crystal as relaxed in that, with a U of 3.5 eV on Fe.", "The forces are those of the antiferromagnetic state that was calculated, at 0 K. Heat that the spins carry is left out, and so is their scattering of phonons. That scattering would lower the lattice's part, above all where the spins are disordered. In our test at 300 K, MnF₂, MnO and MnTe, and NiO and Fe₂O₃ with a U, came out at 0.7 to 1.4 times their measured conductivities, but Cr₂O₃ at 3.4 times.", "The strongest bonds set the cubic forces' share, which says little of a loosely held atom.", "The carriers' medians are weighted by the heat that each mode carries, and that of the free path needn't be the product of the other two. These medians follow whichever modes still carry the heat, so more scattering can raise them.", "Branches are counted from the lowest at each wavevector.", "The phonons' mesh has 630 wavevectors, and a listed mode's share of the heat is that of all its equivalent wavevectors together. The modes nearest Γ also stand for the longer waves that the mesh misses, so their shares, and those of the lowest frequencies, depend on the mesh.", "Tunnelling between branches is in the conductivity, and is left out of the shares of the heat and of the medians.", "The crystal is taken as perfectly ordered, and any mixing of its elements on one kind of site, as in a solid solution, would usually lower the conductivity, and greatly if their masses differ widely.", "The heat capacity and the diffusivity too are the vibrations' alone.", "Wavevectors q are in the reciprocal axes of the conventional cell.", "The remaining notes are on the crystal's structure and ground state.", "In our tests on oxides, the gap in r²SCAN with a U missed measured ones by 0.5 eV on average, and was about as often too wide as too narrow.", "r²SCAN+U can choose the wrong magnetic order, or give one to a crystal that really has none."], "structure": {"cell": {"a": 6.074, "b": 6.185, "c": 8.61}, "sites": [["Mg", "4c", 0.25, 0.25, 0.25], ["Fe", "4e", 0, 0.25, 0.6294], ["In", "4a", 0, 0, 0], ["O", "8h", 0, 0.0105, 0.2498], ["O", "8i", 0.2479, 0.25, 0.0069]], "relaxed_in": "r²SCAN+U (U = 2.5 eV on Fe)", "starting_structure": "a calculated one from the Alexandria database"}, "values": {"conductivity_W_per_m_K": 20, "conductivity_by_axis_W_per_m_K": {"a": 19, "b": 21, "c": 19}, "isotopically_pure_conductivity_W_per_m_K": 20, "conductivity_in_100_nm_grains_W_per_m_K": 8.6, "conductivity_by_axis_within_one_100_nm_grain_W_per_m_K": {"a": 8.6, "b": 9.5, "c": 7.6}, "frequency_below_which_heat_is_carried_in_100_nm_grains_cm-1": {"50%": 100, "90%": 264}, "percent_of_heat_by_the_lowest_three_branches_in_100_nm_grains": 61, "lattice_thermal_diffusivity_mm2_per_s": 7.1, "isochoric_heat_capacity_MJ_per_m3_K": 2.76, "heat_carriers": {"median_free_path_nm": 150, "median_speed_km_per_s": 3.6, "median_lifetime_ps": 37, "percent_of_heat_capacity_that_carries_half_the_heat": 0.47}, "frequency_below_which_heat_is_carried_cm-1": {"50%": 65, "90%": 172}, "percent_of_heat_by_frequency_cm-1": {"0 to 25": 4, "25 to 50": 31, "50 to 75": 23, "75 to 100": 17, "100 to 125": 7, "125 to 150": 4, "150 to 175": 3, "175 to 200": 2, "200 to 225": 1, "225 to 250": 1, "over 250": 5}, "percent_of_heat_by_branch": {"1": 22, "2": 40, "3": 19, "4": 3, "5": 4, "6": 1, "7 to 42": 10}, "modes_that_carry_the_most_heat": [{"branch": 2, "at": "q = (0, 1/7, 0)", "equivalent_wavevectors": 2, "frequency_cm-1": 31, "speed_km_per_s": 4.0, "lifetime_ps": 300, "percent_of_heat": 4.2}, {"branch": 2, "at": "q = (0, 0, 1/5)", "equivalent_wavevectors": 2, "frequency_cm-1": 31, "speed_km_per_s": 4.0, "lifetime_ps": 290, "percent_of_heat": 3.9}, {"branch": 2, "at": "q = (1/9, 0, 0)", "equivalent_wavevectors": 2, "frequency_cm-1": 24, "speed_km_per_s": 3.8, "lifetime_ps": 420, "percent_of_heat": 3.7}, {"branch": 2, "at": "q = (1/9, 1/7, 1/5)", "equivalent_wavevectors": 8, "frequency_cm-1": 49, "speed_km_per_s": 3.8, "lifetime_ps": 110, "percent_of_heat": 3.7}, {"branch": 2, "at": "q = (1/9, 1/7, 0)", "equivalent_wavevectors": 4, "frequency_cm-1": 39, "speed_km_per_s": 3.8, "lifetime_ps": 180, "percent_of_heat": 3.6}, {"branch": 1, "at": "q = (0, 0, 1/5)", "equivalent_wavevectors": 2, "frequency_cm-1": 30, "speed_km_per_s": 3.8, "lifetime_ps": 280, "percent_of_heat": 3.5}, {"branch": 3, "at": "q = (0, 1/7, 0)", "equivalent_wavevectors": 2, "frequency_cm-1": 56, "speed_km_per_s": 7.1, "lifetime_ps": 70, "percent_of_heat": 3.0}, {"branch": 1, "at": "q = (1/9, 1/7, 0)", "equivalent_wavevectors": 4, "frequency_cm-1": 38, "speed_km_per_s": 3.8, "lifetime_ps": 140, "percent_of_heat": 2.7}], "heat_capacity_weighted_anharmonic_linewidth_percent_of_frequency": 1.1, "cubic_forces_at_classical_thermal_displacements_percent_of_harmonic": 17, "four_phonon_percent_of_heat_carrying_phonons_scattering": 3, "tunnelling_percent_of_conductivity": 2}, "ground_state": {"method": "r²SCAN+U", "program": "dft", "energy_above_hull_meV_per_atom": 54, "magnetic_order": "antiferromagnetic"}, "notes_on_the_results": {"notes": ["The conductivity would be 3% higher without four-phonon scattering, and unchanged in the relaxation-time approximation.", "Our own correction for the longest sound waves, which phono3py's mesh samples poorly, gives 17% of the conductivity.", "The grains' walls are taken to scatter every phonon. The conductivity in grains includes 0.37 W/(m K) of tunnelling, which was calculated again with the walls' scattering added to the modes' widths. The values by axis within one grain include tunnelling.", "By the fitted force constants, the lowest optical mode at Γ is 107 cm⁻¹, moving the atoms mostly along a, with 84% of its kinetic energy on In; and the lowest mode of the waves that double the cell, at q = (1/2, 0, 1/2), is 87 cm⁻¹, with 80% of its kinetic energy on In and 13% on O. A mode can be low because its atoms are heavy, so these shares needn't show which atom is held most loosely.", "A separate calculation of its harmonic spectrum, by frozen waves, found no imaginary mode at its own wavevectors."]}, "run_times": {"this_property": ["Drawing of randomly displaced supercells: 4 s on 4 vCPUs (AMD EPYC).", "r²SCAN+U single point, 54 runs (spin-polarised): from 15 s (112 atoms, 2 k-points) to 71 s (140 atoms, 4 k-points) on 16 vCPUs, summing to 30 min.", "PBEsol+U single point (28 atoms, 36 k-points, spin-polarised): 22 s on 4 vCPUs (AMD EPYC).", "PBEsol+U single point (28 atoms, 108 k-points, spin-polarised): 14 s on 16 vCPUs (AMD EPYC).", "PBEsol+U relaxation (28 atoms, 36 k-points, spin-polarised, 5 steps): 11 s on 16 vCPUs (AMD EPYC).", "PBEsol+U single point with band energies, 3 runs (28 atoms, 108 k-points, spin-polarised): from 15 s (bands at 23 k-points) to 29 s (bands at 73 k-points) on 16 vCPUs (AMD EPYC), summing to 61 s.", "PBEsol+U DFPT permittivity and Born charges with their ground state (28 atoms, 72 k-points, further k-points of its own for the field's response, spin-polarised): 45 s on 16 vCPUs (AMD EPYC).", "phono3py and FourPhonon, phonon Boltzmann transport with three-phonon scattering and randomly sampled four-phonon processes, after a fit of force constants to given forces (14 atoms, 630 three-phonon q-points): 4.5 min on 16 vCPUs (AMD EPYC).", "Together these used 9.7 vCPU-hours."]}}